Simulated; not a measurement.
{"formula": "Ge7Si9", "space_group": "Pm", "property": "point defect", "of": {"defect": "interstitial H"}, "method": {"name": "r²SCAN supercell at one k-point, searched from several starting structures in PBEsol, corrected for its size, and set against HSE06's band edges", "program": "VASP 6.6.1, with our DFT code for the band edges and the permittivity, and pydefect 0.10.1 for the correction", "known_error": "Hydrogen's levels were 0.07 eV from measured ones on average in eight semiconductors; formation energies were 0.5 eV off for Schottky and Frenkel pairs, nearly all in halides, and a like calculation of neutral oxygen vacancies was 0.8 eV off."}, "notes": ["H₂ is taken as no richer than at 1000 K and 1 bar, and all else is at 0 K.", "Only its likeliest places were calculated, so a lower one may have been missed. Only the nearest neighbours are listed, so longer bonds may be left out."], "values": {"host_band_gap_eV": 0.99, "stable_charges": [1, -1], "transition_levels": [{"charges": "+1/-1", "above_valence_band_eV": 0.49, "below_conduction_band_eV": 0.5}], "formation_energy_with_fermi_level_at_valence_band_top_eV": {"+1": 1.73, "0": 2.44, "-1": 2.72}, "formation_energy_with_fermi_level_in_mid_gap_eV": 2.23, "growth_for_these_energies": {"favours_the_defect": "most", "chemical_potentials_from_elements_at_0_K_eV": {"H": -0.71}, "in_equilibrium_with": ["H₂ gas at 1000 K and 1 bar"]}, "capture_of_a_carrier": {"charge_before": 0, "captures": "hole", "zero_phonon_line_eV": 0.7, "relaxation_energy_eV": 0.05, "mean_phonon_energy_meV": null, "huang_rhys_factor": null, "classical_barrier_to_nonradiative_capture_eV": null, "emission_peak_if_radiative_eV": 0.66, "emission_width_at_300_K_eV": 0.12}}, "structure": {"cell": {"a": 11.069, "b": 3.915, "c": 15.656, "beta": 90}, "sites": [["Ge", "1a", 0, 0, 0], ["Ge", "1a", 0.0033, 0, 0.4967], ["Ge", "1a", 0.0076, 0, 0.2487], ["Ge", "1a", 0.1261, 0, 0.6267], ["Ge", "1a", 0.1308, 0, 0.8733], ["Ge", "1a", 0.4998, 0, 0.4986], ["Ge", "1a", 0.6266, 0, 0.6267], ["Ge", "1a", 0.6306, 0, 0.3724], ["Ge", "1b", 0.253, 0.5, 0.1226], ["Ge", "1b", 0.2568, 0.5, 0.6262], ["Ge", "1b", 0.3813, 0.5, 0.2502], ["Ge", "1b", 0.3837, 0.5, 0.9964], ["Ge", "1b", 0.7574, 0.5, 0.625], ["Ge", "1b", 0.8768, 0.5, 0.2483], ["Si", "1a", 0.1286, 0, 0.1228], ["Si", "1a", 0.1329, 0, 0.3737], ["Si", "1a", 0.5038, 0, 0.7532], ["Si", "1a", 0.5066, 0, 0.2467], ["Si", "1a", 0.5094, 0, 0.9981], ["Si", "1a", 0.6292, 0, 0.123], ["Si", "1a", 0.6314, 0, 0.8745], ["Si", "1a", 1.0005, 0, 0.7511], ["Si", "1b", 0.2536, 0.5, 0.3751], ["Si", "1b", 0.2565, 0.5, 0.8725], ["Si", "1b", 0.3753, 0.5, 0.4983], ["Si", "1b", 0.3824, 0.5, 0.7516], ["Si", "1b", 0.751, 0.5, 0.1225], ["Si", "1b", 0.7534, 0.5, 0.874], ["Si", "1b", 0.7551, 0.5, 0.3749], ["Si", "1b", 0.8739, 0.5, 0.9989], ["Si", "1b", 0.8781, 0.5, 0.4972], ["Si", "1b", 0.8799, 0.5, 0.7521]], "relaxed_in": "r²SCAN", "starting_structure": "a calculated one from the Open Quantum Materials Database"}, "ground_state": {"method": "r²SCAN", "program": "our DFT code", "energy_above_hull_meV_per_atom": 9, "magnetic_order": "none"}, "notes_on_the_results": {"notes": ["Charges from +1 to −1 were calculated, in a supercell of 96 atoms whose images lie 11.1 Å apart. There, at one mean-value k-point, away from Γ, VASP relaxed 14 defect structures with PBEsol, and then, with r²SCAN, the best at each charge that the defect held. A relaxation stops, often at its first step in the second functional, once it is predicted to gain under 4 meV more in the first or 8 meV in the second, and that gain is counted. One that runs out of steps may have up to 50 meV left. The size correction (after Kumagai and Oba) uses a static permittivity of 13.1.", "Aligned by the mean electrostatic potential, HSE06's valence-band top lies 0.20 eV below r²SCAN's, and its conduction-band bottom 0.13 eV above r²SCAN's, whose gap is 0.66 eV with the supercell's settings. Unless it is said below, a deep level stays put while those edges move, so its depth changes by that edge's shift.", "The level (+1/−1) takes more than one electron at once (negative U), and there the charge 0 lies 0.21 eV higher.", "At a charge of +1, it has 1 Si at 1.56 Å and 1 Ge at 1.67 Å. At a charge of −1, it has 1 Si at 1.59 Å.", "At a charge of 0 the defect can capture a hole from the valence-band top, which frees 0.70 eV. The atoms then move, by 0.9 amu^½ Å in mass-weighted distance, and give 0.05 eV to phonons, so the emission peaks at 0.66 eV. They relax too little within the cell for the phonons' energy to be told from noise, but by a classical estimate the band is 0.12 eV wide at half its height at 300 K. As it came, that energy is 74 meV, for a Huang–Rhys factor of 0.6, which is only for information. The two states' parabolas cross 2.2 eV up, which is the classical barrier to capture without light. Any error in HSE06's gap passes into these energies. This capture is at the level (+1/0), 0.70 eV above the valence-band top and 0.29 eV below the conduction-band bottom. That isn't among the levels above, since the state at a charge of 0 misses being stable by 0.21 eV where it comes nearest. In that state, with one unpaired electron and 59% of the atoms' spin on one Ge and one Si, it has 1 Si at 1.61 Å and 1 Ge at 1.67 Å. With so little relaxation the barrier can't be told from noise either. In our tests in GaN, this method's emission peaks were 0.15 to 0.9 eV too low.", "The remaining notes are on the crystal's structure and ground state.", "At its size, the gap in r²SCAN is typically 20 to 40% too narrow, by our tests, and can be under half the real one."]}, "run_times": {"this_property": ["Our DFT code, r²SCAN single point (32 atoms, 12 k-points): 28 s on 4 vCPUs (Intel Xeon).", "Our DFT code, HSE06 single point with band energies (32 atoms, 18 k-points, bands at 5 k-points): 6.2 min on 32 vCPUs (Intel Xeon).", "Our DFT code, r²SCAN single point with band energies (32 atoms, 36 k-points, bands at 4 k-points): 14 s on 16 vCPUs (Intel Xeon).", "Our DFT code, r²SCAN DFPT Γ-point phonons, permittivity and Born charges with their ground state (32 atoms, 36 k-points, 144-point k-mesh for the field's response in a reduced basis): 2.4 h on 16 vCPUs (Intel Xeon).", "Our DFT code, r²SCAN DFPT permittivity and Born charges with their ground state (32 atoms, 162 k-points, 384-point k-mesh for the density and further k-points of its own for the field's response): 10 min on 32 vCPUs (Intel Xeon).", "pydefect, finite-size charge corrections, 16 runs: 2 s each on 4 vCPUs (AMD EPYC), summing to 32 s.", "Its runs, timed or not, include those on the perfect crystal, and any on an element, but not those behind its hull of competing phases."]}}